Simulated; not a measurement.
{"formula": "FeTe2", "space_group": "C2/m", "property": "band gap", "method": {"name": "HSE06, without phonons or spin–orbit coupling", "program": "dft", "known_error": "In our tests HSE06 left no gap in two magnets that are measured to have one of about 1 eV or more."}, "notes": ["The calculation keeps the crystal's symmetry, so it could miss a gap that needs orbitals or charges to order, or atoms to pair.", "The remaining notes are on the crystal's structure and ground state.", "r²SCAN can give a metal moments that are too large, or that the real one lacks, and can choose the wrong order."], "caution": "The crystal's structure or ground state is in some doubt; see the notes after the results.", "values": {"band_gap_eV": 0.0}, "measured": ["Measured on FeTe2 (Pnnm): band gap 0.35 eV (electrical transport)."], "structure": {"cell": {"a": 20.41, "b": 3.938, "c": 5.691, "beta": 93.84}, "sites": [["Fe", "2a", 0, 0, 0], ["Fe", "4i", 0.3424, 0, 0.4557], ["Te", "4i", 0.1207, 0, 0.8375], ["Te", "4i", 0.2086, 0, 0.2816], ["Te", "4i", 0.4571, 0, 0.691]], "relaxed_in": "r²SCAN", "starting_structure": "a calculated one from the Alexandria database"}, "ground_state": {"method": "r²SCAN", "program": "dft", "energy_above_hull_meV_per_atom": 55, "band_gap_eV": 0.0, "band_gap_with_spin_orbit_eV": 0.0, "magnetic_order": "antiferromagnetic"}, "notes_on_the_results": {"notes": ["The remaining notes are on the crystal's structure and ground state.", "Another structure of this formula, one from the Materials Project in space group Pnnm, lies 30 meV per atom below the crystal."]}, "run_times": {"this_property": ["HSE06 single point with band energies, 2 runs (18 atoms, 50 k-points, bands at 13 k-points, spin-polarised): 82 s each on 32 vCPUs (AMD EPYC).", "PBEsol+U single point, 2 runs (18 atoms, 12 k-points, spin-polarised): 9 s each on 4 vCPUs (AMD EPYC).", "PBEsol+U search for the lowest filling of the orbitals (18 atoms, 12 k-points, spin-polarised, light settings): 89 s on 4 vCPUs (AMD EPYC).", "Together these used 95 vCPU-minutes."]}}